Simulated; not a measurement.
{"formula": "La2BiRhO6", "space_group": "P2_1/c", "property": "relaxed structure and formation energy", "method": {"name": "r²SCAN", "program": "dft", "known_error": "On oxides and halides in our tests, it missed measured formation enthalpies by 0.07 eV per atom and volumes by 1% on average. Its competing phases and elements may have used any of our builds. Put on one zero, their energies agreed within 0.13 meV per atom in nine of ten, but about one magnetic run in fifty ended in another state."}, "notes": ["A learned potential took the relaxation's first steps, and DFT finished it. No distortion of lower symmetry was looked for, except any that an order of spins or orbitals brings, so the crystal may be unstable against one.", "The values with spin–orbit coupling rest on a further run, with no atom moved. All the others leave it out. In our tests on four compounds of Pb, formation energies lay 0.12 eV per atom below measured enthalpies on average without the coupling, and 0.03 below with it.", "The hull is built from a list of measured and predicted phases of these elements, in the same method. Most of those were relaxed by a learned potential and then loosely by DFT, which in a few left the potential's cell as it was.", "In our tests the cohesive energies of 22 transition metals missed by 0.4 eV per atom on average, and a compound carries its elements' errors in proportion.", "Without spin–orbit coupling, which lowers free atoms of Tl, Pb, Bi and Po, the cohesive energy is too high.", "A label such as O1 counts that element's sites, in the structure's order.", "Our list of phases has no other structure of this formula, so none was compared.", "In our tests on compounds of Rh, Ir, Pd, Pt or Au with oxygen or a halogen, the gap in r²SCAN was typically 30 to 50% narrower than HSE06's, which may itself be too wide.", "With spin–orbit coupling a gap in r²SCAN is usually too narrow, so it needn't be nearer the real one than the gap without."], "structure": {"cell": {"a": 5.723, "b": 6.073, "c": 9.925, "beta": 123.61}, "sites": [["La", "4e", 0.272, 0.0628, 0.75], ["Bi", "2a", 0, 0, 0], ["Rh", "2d", 0.5, 0, 0.5], ["O", "4e", 0.1454, 0.0531, 0.2694], ["O", "4e", 0.2642, 0.6845, 0.0589], ["O", "4e", 0.3936, 0.2111, 0.067]], "relaxed_in": "r²SCAN", "before_relaxation": {"source": "a calculated one from the Alexandria database", "space_group": "P2_1/c", "cell": {"a": 5.763, "b": 6.117, "c": 9.978, "beta": 123.41}, "sites": [["La", "4e", 0.2743, 0.0643, 0.7504], ["Bi", "2a", 0, 0, 0], ["Rh", "2d", 0.5, 0, 0.5], ["O", "4e", 0.1398, 0.0569, 0.2697], ["O", "4e", 0.2669, 0.685, 0.0625], ["O", "4e", 0.3964, 0.2098, 0.0695]]}}, "values": {"formation_energy_eV_per_atom": -2.359, "energy_above_hull_meV_per_atom": 105, "cohesive_energy_eV_per_atom": 5.62, "band_gap_eV": 1.46, "gap_is_direct": false, "least_direct_gap_eV": 1.68, "density_g_per_cm3": 7.93, "volume_Å3_per_atom": 14.36, "magnetic_order": "none", "formation_energy_with_spin_orbit_eV_per_atom": -2.314, "band_gap_with_spin_orbit_eV": 1.23, "least_direct_gap_with_spin_orbit_eV": 1.55, "dimensions_of_bonding": 3, "is_polar": false, "nearest_neighbours_Å": {"Rh–O": 2.07, "Bi–O": 2.31, "La–O": 2.39}, "neighbours": {"La": "8 O at 2.39 to 2.99 Å [1 more O at 3.51 Å]", "Bi": "6 O (2 at 2.31, 2 at 2.34 and 2 at 2.35 Å) [BiO₆ octahedron, angles 86 to 94°]", "Rh": "6 O (2 at 2.07 and 4 at 2.08 Å) [RhO₆ octahedron, angles 87 to 93°]", "O1": "1 Rh at 2.08 Å, 1 Bi at 2.34 Å and 2 La at 2.39 and 2.48 Å", "O2": "1 Rh at 2.07 Å, 1 Bi at 2.31 Å and 3 La (1 at 2.40, 1 at 2.72 and 1 at 2.99 Å)", "O3": "1 Rh at 2.08 Å, 1 Bi at 2.35 Å and 3 La (1 at 2.43, 1 at 2.66 and 1 at 2.96 Å)"}, "shortest_distances_of_other_pairs_Å": {"La–Rh": 3.37, "La–Bi": 3.37}, "lowest_mixture_of_other_formulas": [{"formula": "LaRhO3", "space_group": "Pnma", "share_of_atoms": 0.5, "formation_energy_eV_per_atom": -2.389, "structure_is_from": "the Materials Project"}, {"formula": "La3Bi5O12", "space_group": "I-43m", "share_of_atoms": 0.4, "formation_energy_eV_per_atom": -2.251, "structure_is_by_analogy": true}, {"formula": "La2O3", "space_group": "P-3m1", "share_of_atoms": 0.1, "formation_energy_eV_per_atom": -3.683, "structure_is_from": "the Materials Project"}], "energy_above_that_mixture_meV_per_atom": 105}, "notes_on_the_results": {"notes": ["Through its 8 O, La shares faces with 1 Bi and 1 Rh, edges with 4 La, 2 Bi and 2 Rh, and corners with 6 La, 1 Bi and 1 Rh. Through its 6 O, Bi shares faces with 2 La, edges with 4 La, and corners with 2 La and 6 Rh. Through its 6 O, Rh shares faces with 2 La, edges with 4 La, and corners with 2 La and 6 Bi.", "The formation energy is relative to double hcp La, rhombohedral Bi, fcc Rh and O₂ molecules.", "No moments survive from a start with parallel spins.", "The band gap is indirect, from the zone-boundary point k = (0.5, 0.5, −0.5) to the zone-boundary point k = (0, 0.5, 0.5). The least direct gap lies at a point near k = (0, 0.43, 0). Here k is in the reciprocal axes of the conventional cell."]}, "run_times": {"relaxation_and_ground_state": ["The learned potential PET-MAD, first guess at the structure, which DFT may not use (20 atoms): 18 s on 4 vCPUs (AMD EPYC).", "r²SCAN single point, 2 runs (20 atoms): 13 s (24 k-points) and 28 s (36 k-points, spin-polarised) on 4 vCPUs (AMD EPYC).", "r²SCAN single point (20 atoms, 140 k-points): 10 s on 16 vCPUs (AMD EPYC).", "r²SCAN relaxation (20 atoms, 36 k-points, 6 steps): 14 s on 16 vCPUs (AMD EPYC).", "r²SCAN single point with band energies, 2 runs (20 atoms, 36 k-points): 18 s (bands at 97 k-points) and 21 s (bands at 46 k-points) on 16 vCPUs.", "r²SCAN single point with band energies (20 atoms, 36 k-points, bands at 9 k-points): 18 s on 4 vCPUs (AMD EPYC).", "r²SCAN+SOC single point with band energies, 2 runs (20 atoms, 24 k-points): 14 s (with a search for the band edges over many further k-points) and 16 s (bands at 14 k-points) on 16 vCPUs (AMD EPYC).", "Together these used 30 vCPU-minutes."]}}